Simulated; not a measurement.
{"step": "CH2NH2* → CH2* + NH2*", "face": "MnP-type RhSi(011)", "about": "Part of a network of reactions for the thermal atomic layer deposition of RhSi on itself. The slab was cut from the crystal at rev-vdW-DF2's lattice (a = 5.570, b = 3.107, c = 6.393 Å), and is 7.0 Å thick, with its lowest 50% of atoms held and Si outermost. In rev-vdW-DF2 it had the lowest surface energy of 38 endings of 9 low-index faces that aren't polar, each in its smallest cell, at chemical potentials midway between those of the film's equilibria with its two neighbouring solids. In rev-vdW-DF2's tests of this slab with Cl, CO and an adatom, a finer k-mesh than the energies' moved an energy of adsorption by up to 0.02 eV (1.2%), and more held layers by 0.05 eV (3.8%), where the percentages are of those energies' mean size. The film is taken to be this form of the crystal, though it may grow in another, or be amorphous.", "method": "Plane-wave PAW DFT in our DFT code. rev-vdW-DF2 made the structures and vibrations, from starts that learned potentials proposed, and r²SCAN+rVV10, optB88-vdW and RPBE are single points on those structures. optB88-vdW is close kin to rev-vdW-DF2, so their agreement shows little, and RPBE has no dispersion, so it binds large fragments too weakly. A star marks what is adsorbed. Each fragment is alone in its cell on a clean face, where a film that grows is crowded and rough. Energies are electronic, with no zero-point energy unless they say so. The slab is Rh48Si48, with its lowest 48 atoms held, in a cell of 1.58 nm² by 22.5 Å, with a dipole correction. Its k-mesh is 2×2 shifted for structures and 2×2 shifted for energies, which are extrapolated from a Gaussian smearing of 0.2 eV. Each energy had a search for lower electronic states. rev-vdW-DF2's also tested for a magnet, and the other methods have spin only where it found one. Wavenumbers are with the slab held still, so by the reduced mass the stretch of a bond to one of its atoms is too low, by up to about half where that atom is much the lighter. Reactants and products are each at their lowest found, and apart, from runs that aren't among those timed here. Atoms count as bonded within 1.22 times the sum of their covalent radii plus 0.1 Å, and hollows of different stacking aren't told apart.", "search": "The learned potential PET-MAD began 18 scans and 40 guesses with the bonds half made, and refined the lowest, which it also tried at 24 other places. Another learned potential climbed from 32 copies of the lowest tops. DFT tried 4 of the lowest paths, and a lower one may exist. Moves between sites and conformers are taken to be faster than the step. One calculator jumped between all these structures, which is the likely cause of any warning on its trajectory's energy.", "known_errors": ["Against 15 barriers of small molecules on Ru, Rh, Ir and NiAl, derived from measurements (three are those of functionals that match molecular beams, one of them RPBE), the mean absolute error was 0.41 eV (46% of the mean size) in rev-vdW-DF2, 0.50 (55%) in r²SCAN+rVV10, 0.35 (39%) in optB88-vdW and 0.16 (18%) in RPBE. On average rev-vdW-DF2 put the 7 from the gas 0.56 eV (77%) too low, the 5 splittings on the surface 0.29 eV (31%) too low and the 3 recombinations 0.28 eV (22%) too high. In rev-vdW-DF2, 29 differences between them of over 0.2 eV (0.87 on average) were 58% off, and 86% had the right sign. So rev-vdW-DF2 missed our pass mark (0.2 eV and 25%, with differences under 50% off and 85% right in sign). RPBE met it. Trends between faces are barely tested. No measured case had a halogen, a precursor or a large ligand, or was on Mo or a silicide.", "A random 162 steps were searched again on PET-MAD alone, about three times as hard and from another seed. In rev-vdW-DF2 its top was over 0.1 eV lower (about 14% of a typical barrier) in 24, and that much higher in 11. Only 10 of the lower ones were converged saddles that lead to the products, and those were at most 0.5 eV lower.", "As a test of the program alone, VASP made r²SCAN+rVV10 single points on the same structures for 1099 steps of smaller fragments without spin. Its barriers differed from our DFT code's by a mean 0.004 eV (0.6% of their mean size), and by at most 0.03."], "outcome": "The top is a saddle that was converged on DFT's forces, with a negative curvature along its mode. DFT relaxations from its two sides gave the structures before and after it. Those could stop at 0.05 eV/Å, so either may be a shelf and no true minimum.", "top_above_the_reactants_eV": {"rev-vdW-DF2": 0.85, "r²SCAN+rVV10": 0.9, "optB88-vdW": 0.83, "RPBE": 0.93, "range": "0.10 eV, 11% of their mean size (0.07 eV without RPBE)"}, "reaction_energy_eV": {"rev-vdW-DF2": -0.4, "r²SCAN+rVV10": -0.48, "optB88-vdW": -0.47, "RPBE": -0.46, "range": "0.08 eV, 18% of their mean size (0.08 eV without RPBE)", "signs": "agree"}, "rates": {"about": "By transition-state theory, at kT/h over the highest in free energy of the top and the two sides, with no tunnelling, diffusion or count of equivalent paths. Where two fragments meet, a constant is per site, and is to be multiplied by both coverages. The adsorbate's atoms vibrate harmonically on a rigid slab, with imaginary modes and those under 50 cm⁻¹ raised to that, which understates the entropy of what is loosely bound.", "°C": [200, 300, 400], "forward": {"rev-vdW-DF2_zero_point_change_to_the_top_eV": -0.11, "rev-vdW-DF2_prefactor_over_the_top_at_300_°C_per_s": "8.3e+12", "log10_rate_constant_per_s": {"rev-vdW-DF2": [5.0, 6.5, 7.5], "r²SCAN+rVV10": [4.4, 6.0, 7.1], "optB88-vdW": [5.2, 6.6, 7.6], "RPBE": [4.1, 5.7, 6.9], "range": [1.1, 0.9, 0.7], "range_without_RPBE": [0.8, 0.6, 0.5]}}, "backward": {"rev-vdW-DF2_zero_point_change_to_the_top_eV": 0.02, "rev-vdW-DF2_prefactor_over_the_top_at_300_°C_per_s": "1.7e+12", "log10_rate_constant_per_s": {"rev-vdW-DF2": [-1.2, 1.1, 2.8], "r²SCAN+rVV10": [-2.7, -0.1, 1.7], "optB88-vdW": [-1.7, 0.7, 2.4], "RPBE": [-2.8, -0.2, 1.7], "range": [1.6, 1.3, 1.1], "range_without_RPBE": [1.5, 1.2, 1.1]}}}, "in_rev-vdW-DF2": {"apart": {"CH2NH2*": "C to 1 Si; N to 1 Rh", "CH2*": "C to 1 Rh and 1 Si", "NH2*": "N to 1 Si"}, "along_the_path": {"before": {"eV_against_the_top_on_the_structures_mesh": -0.74, "parting_C1–N4_Å": 1.52, "bonded": "C to 1 Rh; N to 1 Si"}, "top": {"eV_against_the_top_on_the_structures_mesh": 0.0, "parting_C1–N4_Å": 2.14, "bonded": "C to 2 Rh; N to 1 Si"}, "after": {"eV_against_the_top_on_the_structures_mesh": -0.73, "parting_C1–N4_Å": 3.23, "bonded": "C to 2 Rh; N to 1 Si"}}, "at_the_top": {"bonds_to_the_slab_Å": {"C1–Rh(s)": [2.03, 2.44], "N4–Si(s)": [1.8]}, "own_bonds_Å": {"C1–H2": 1.1, "C1–H3": 1.1, "N4–H5": 1.02, "N4–H6": 1.02}, "bader_charge_e": -0.6, "bader_charges_e": {"C1": -0.16, "H2": 0.06, "H3": 0.05, "N4": -1.3, "H5": 0.38, "H6": 0.38}, "work_function_eV": {"clean": 4.84, "with_it": 4.3}, "d_band_centre_of_the_bonded_atoms_when_clean_eV": -2.06, "largest_move_of_a_slab_atom_Å": 0.22, "wavenumbers_cm-1": "401i 146 165 212 487 507 568 678 700 786 845 970 1322 1493 2945 3053 3356 3464", "structure_Å": "C1 0.00 0.00 1.13; H2 0.08 -1.06 1.41; H3 0.41 0.66 1.90; N4 -1.98 -0.18 1.92; H5 -2.09 0.74 2.36; H6 -2.17 -0.93 2.60; Rh(s) -0.50 0.84 -0.65; Rh(s) 1.52 -1.02 -0.49; Si(s) -2.52 -0.29 0.20"}}, "run_times": ["a search for a fragment's poses with the learned potential PET-MAD (102 atoms): 192 s on 16 vCPUs (AMD EPYC).", "a search for a step's saddles with the learned potential PET-MAD (102 atoms): 899 s on 16 vCPUs (Intel Xeon).", "rev-vdW-DF2 search for a saddle and its ends in our DFT code, with the learned potential PET-MAD choosing the steps, 2 runs (102 atoms): 464 to 1,104 s each on 16 vCPUs (AMD EPYC, Intel Xeon).", "rev-vdW-DF2 relaxation of a slab in our DFT code (96 atoms): 34 s on 16 vCPUs (AMD EPYC).", "rev-vdW-DF2 single point on a slab in our DFT code, with a search for lower electronic states, 3 runs (96 to 102 atoms): 20 to 246 s each on 16 vCPUs (AMD EPYC).", "r²SCAN+rVV10 single point on a slab in our DFT code, with a search for lower electronic states, 2 runs (96 to 102 atoms): 98 to 182 s each on 16 vCPUs (AMD EPYC, Intel Xeon).", "optB88-vdW single point on a slab in our DFT code, with a search for lower electronic states, 2 runs (96 to 102 atoms): 34 to 41 s each on 16 vCPUs (AMD EPYC).", "RPBE single point on a slab in our DFT code, with a search for lower electronic states, 2 runs (96 to 102 atoms): 19 to 43 s each on 16 vCPUs (AMD EPYC).", "searches for saddles and their ends with a learned potential, and not DFT (102 atoms): 8 s on one shared H100.", "rev-vdW-DF2 force constants of an adsorbate by finite differences in our DFT code (102 atoms): 1,895 s on 16 vCPUs (Intel Xeon)."]}